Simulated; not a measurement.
{"material": "amorphous C₇₈H₁₄Si₈ at 2.128 g/cm³", "family": "covalent amorphous films", "design": {"base": "C", "second": "H", "second_percent": 14, "third": "Si", "third_percent": 8, "fourth": null, "fourth_percent": 0, "packing": 72}, "nominal_atomic_percent": {"C": 78.0, "H": 14.0, "Si": 8.0}, "method": "One cell of this glass, which learned potentials quenched from the melt and DFT then relaxed. One cell's values scatter about the glass's. Springs hindered gas molecules from forming while it was hot, and where there is Si they also hinder any O from bonding to C or H. The density is an input. So fast a quench leaves far more dangling bonds than a real film has, and the composition may really crystallise or unmix. VASP then calculated the cells in r²SCAN+rVV10 at one k-point, without spin. A cell counts as relaxed if no force is over 0.15 eV/Å. A learned potential proposes how the ions follow a strain or a field, and directions in which it slides are pinned. That can leave one cell's modulus a fifth too high. The moduli are Voigt's averages, an upper bound. Neighbours are counted within 0.4 Å of the sum of their covalent radii but not across four-membered rings, and their means are over the atoms other than hydrogen. The mean bond length averages each kind of bond's median, and leaves out bonds to hydrogen. The formation energy is from the elements' crystals and molecules, whose runs had their own cutoff and k-meshes, with no correction. The electrons' responses are plain r²SCAN's. The spectrum is of independent electrons on a finer mesh, with the empty bands raised by HSE06's shift. The index is at 633 nm, from ε∞ in a finite field, with that spectrum's dispersion. A defect's absorption can pull a cell's index below √ε∞.", "check_against_measurements": {"summary": "Against measurements on deposited films, at their measured densities, this method's mean error, and its root-mean-square error in a change, were: Young's modulus 15% high and 31% (9 cases, and 4 with no value); index 31% high and 76% (10 cases, and 7 with no value); dielectric constant κ 4% low and 23% (13 cases, and 1 with no value). Over amorphous materials of all sorts, they were 1% high and 2% for 50 bond lengths, and 1% high and 13% for 53 coordination numbers. The index did no better than predicting no change. No formation energy or thermal conductivity was compared.", "properties": {"Young's modulus": {"bar": "missed, with an error in a change of 31%, against a bar of 22% and 143% for predicting no change", "least_change_taken_as_resolved": "37%"}, "dielectric constant κ": {"bar": "missed, with an error in a change of 23%, against a bar of 15% and 40% for predicting no change", "least_change_taken_as_resolved": "27%"}, "mean bond length": {"bar": "missed, with an error in a change of 2.7% among films, against a bar of 2% and 22% for predicting no change", "least_change_taken_as_resolved": "4%"}, "mean coordination number": {"bar": "missed, with an error in a change of 13% (15% among films), against a bar of 10% and 69% for predicting no change", "least_change_taken_as_resolved": "17%"}}, "failed": {"refractive index": "an error in a change of 76%, against a bar of 3.5% and 18% for predicting no change"}}, "atoms_in_the_cell": {"C": 88, "H": 16, "Si": 9}, "density_g_per_cm3": 2.128, "youngs_modulus_gpa": 163.965, "mean_coordination": 3.196, "mean_bond_length_angstrom": 1.543, "formation_energy_ev_per_atom": 0.419, "pressure_gpa": 2.026, "bulk_modulus_gpa": 109.929, "shear_modulus_gpa": 65.512, "hse06_gap_between_levels_at_gamma_ev": 0.586, "failures": ["It gave no response to a field. The electrons didn't reach self-consistency."], "structure_from_the_learned_potential": {"cubic_cell_side_angstrom": 10.114, "positions_angstrom": {"C": [[5.168, 9.17, 3.756], [2.78, 0.447, 6.482], [1.505, 9.129, 5.204], [3.055, 1.18, 10.022], [3.408, 2.164, 0.974], [2.148, 0.215, 5.197], [0.931, 6.08, 7.888], [7.951, 2.083, 4.34], [6.168, 0.318, 7.476], [6.357, 0.894, 9.799], [3.096, 8.008, 9.228], [9.827, 6.164, 1.707], [3.422, 4.191, 6.429], [5.257, 0.233, 0.109], [0.241, 4.904, 7.342], [4.108, 5.177, 5.559], [3.334, 9.399, 2.406], [5.921, 3.684, 0.507], [5.507, 4.725, 5.909], [2.297, 5.926, 7.984], [9.446, 4.792, 9.472], [5.768, 6.623, 2.838], [9.402, 4.333, 8.126], [6.384, 6.831, 8.77], [6.088, 5.372, 2.266], [8.272, 3.06, 6.394], [2.455, 7.059, 5.822], [4.283, 5.52, 0.529], [5.625, 6.593, 7.602], [6.198, 8.485, 4.397], [2.547, 8.934, 1.378], [3.897, 0.228, 9.538], [7.099, 4.623, 2.857], [3.712, 6.532, 6.032], [0.601, 4.528, 6.013], [7.258, 4.983, 7.724], [4.896, 2.404, 5.504], [8.198, 2.474, 3.073], [7.398, 5.881, 8.865], [0.523, 3.222, 5.583], [7.325, 1.528, 0.676], [7.915, 5.188, 3.864], [2.768, 9.41, 7.274], [7.316, 2.859, 5.412], [8.451, 5.689, 9.847], [3.484, 0.643, 3.13], [4.399, 8.581, 2.762], [2.94, 1.795, 6.94], [3.278, 9.288, 8.621], [4.298, 6.907, 7.305], [4.688, 0.336, 4.07], [3.748, 1.85, 2.241], [4.652, 7.308, 2.265], [8.711, 6.411, 0.928], [1.832, 1.334, 9.185], [3.249, 6.948, 8.293], [6.476, 1.258, 8.38], [6.072, 0.193, 6.021], [6.598, 9.087, 5.589], [6.567, 7.187, 3.882], [1.679, 3.989, 9.672], [3.939, 6.853, 1.124], [8.493, 1.056, 1.23], [2.26, 2.217, 8.076], [3.55, 2.79, 6.052], [2.726, 4.561, 7.56], [6.178, 5.438, 6.9], [7.364, 3.359, 2.346], [1.893, 4.811, 2.051], [0.725, 5.223, 1.38], [1.171, 9.376, 1.262], [7.713, 6.452, 4.353], [3.088, 7.845, 0.54], [2.198, 1.098, 3.98], [8.187, 3.984, 7.447], [0.554, 4.611, 0.054], [5.902, 3.344, 5.538], [0.378, 9.938, 0.314], [9.619, 2.324, 6.262], [6.878, 2.876, 1.126], [1.922, 8.361, 6.454], [9.201, 9.855, 1.137], [0.119, 9.482, 2.353], [0.656, 0.702, 9.338], [5.216, 0.992, 5.173], [2.144, 3.572, 8.375], [9.271, 1.99, 2.148], [5.471, 4.861, 1.1]], "H": [[9.635, 2.855, 1.584], [4.31, 5.549, 9.553], [5.474, 3.383, 9.68], [5.231, 10.106, 1.163], [8.783, 4.619, 4.168], [6.165, 7.614, 9.483], [4.119, 2.671, 2.86], [9.982, 2.067, 7.257], [9.674, 8.634, 8.183], [6.847, 2.237, 8.117], [9.954, 6.746, 2.603], [9.944, 0.937, 8.677], [8.564, 9.025, 0.838], [8.005, 7.155, 1.273], [5.962, 9.463, 7.924], [7.214, 8.541, 6.293]], "Si": [[0.279, 7.707, 7.29], [9.223, 0.94, 5.026], [9.234, 7.139, 5.23], [10.064, 8.936, 4.164], [1.155, 5.999, 4.99], [2.965, 4.027, 0.817], [2.091, 2.849, 4.64], [2.609, 4.881, 3.707], [0.456, 1.051, 3.15]]}}, "structure_relaxed_by_dft": {"cubic_cell_side_angstrom": 10.114, "positions_angstrom": {"C": [[5.151, 9.164, 3.782], [2.821, 0.44, 6.466], [1.451, 9.185, 5.214], [3.082, 1.149, 9.997], [3.435, 2.142, 0.947], [2.153, 0.228, 5.167], [0.921, 6.063, 7.887], [7.967, 2.09, 4.294], [6.307, 0.374, 7.471], [6.334, 0.943, 9.788], [3.037, 7.986, 9.24], [9.863, 6.164, 1.728], [3.446, 4.2, 6.437], [5.298, 0.152, 0.059], [0.228, 4.872, 7.342], [4.113, 5.209, 5.581], [3.321, 9.404, 2.42], [5.934, 3.724, 0.478], [5.516, 4.744, 5.926], [2.268, 5.89, 8.036], [9.46, 4.794, 9.479], [5.734, 6.612, 2.871], [9.409, 4.284, 8.147], [6.349, 6.789, 8.841], [6.062, 5.372, 2.271], [8.273, 3.087, 6.357], [2.459, 7.122, 5.806], [4.238, 5.514, 0.545], [5.581, 6.552, 7.674], [6.171, 8.465, 4.433], [2.519, 8.925, 1.404], [3.929, 0.197, 9.51], [7.093, 4.628, 2.843], [3.698, 6.572, 6.063], [0.608, 4.529, 6.016], [7.268, 4.985, 7.743], [4.917, 2.41, 5.494], [8.239, 2.508, 3.035], [7.412, 5.88, 8.905], [0.542, 3.227, 5.569], [7.337, 1.561, 0.633], [7.913, 5.182, 3.855], [2.765, 9.406, 7.267], [7.324, 2.891, 5.376], [8.466, 5.694, 9.872], [3.489, 0.657, 3.125], [4.372, 8.574, 2.786], [2.97, 1.789, 6.922], [3.287, 9.257, 8.613], [4.274, 6.939, 7.34], [4.689, 0.338, 4.081], [3.78, 1.838, 2.222], [4.607, 7.291, 2.308], [8.733, 6.405, 0.971], [1.856, 1.296, 9.151], [3.207, 6.944, 8.32], [6.329, 1.376, 8.373], [6.089, 0.199, 6.039], [6.576, 9.065, 5.62], [6.538, 7.165, 3.914], [1.665, 3.933, 9.675], [3.896, 6.849, 1.154], [8.499, 1.079, 1.186], [2.289, 2.197, 8.067], [3.584, 2.795, 6.055], [2.729, 4.545, 7.578], [6.161, 5.428, 6.947], [7.389, 3.387, 2.304], [1.903, 4.749, 2.075], [0.751, 5.203, 1.389], [1.155, 9.398, 1.268], [7.703, 6.433, 4.37], [3.033, 7.824, 0.579], [2.212, 1.129, 3.949], [8.183, 3.995, 7.454], [0.564, 4.594, 0.062], [5.906, 3.36, 5.534], [0.372, 9.941, 0.297], [9.625, 2.338, 6.249], [6.911, 2.924, 1.076], [1.892, 8.389, 6.449], [9.192, 9.873, 1.108], [0.085, 9.488, 2.349], [0.671, 0.672, 9.301], [5.232, 0.997, 5.182], [2.167, 3.545, 8.38], [9.298, 2.026, 2.091], [5.459, 4.882, 1.092]], "H": [[9.652, 2.889, 1.516], [4.26, 5.58, 9.562], [5.466, 3.422, 9.66], [5.326, 9.836, 1.058], [8.795, 4.615, 4.129], [6.118, 7.549, 9.58], [4.166, 2.664, 2.83], [9.953, 2.119, 7.272], [9.633, 8.606, 8.203], [6.349, 2.424, 8.099], [10.005, 6.75, 2.626], [9.982, 0.863, 8.593], [8.555, 9.031, 0.823], [8.022, 7.144, 1.328], [6.445, 9.51, 7.933], [7.188, 8.51, 6.327]], "Si": [[0.247, 7.677, 7.3], [9.24, 0.939, 5.007], [9.251, 7.094, 5.222], [9.983, 8.948, 4.196], [1.196, 5.994, 4.991], [2.959, 3.984, 0.799], [2.116, 2.871, 4.634], [2.651, 4.881, 3.714], [0.457, 1.074, 3.13]]}}, "run_times": ["melt and quenches on learned NEPs in LAMMPS, and an anneal on PET-MAD-S 1.6, 6 runs (113 to 114 atoms): 3,623 to 3,781 s each on 4 vCPUs (Intel Xeon).", "r²SCAN+rVV10 relaxation in VASP, 4 runs (113 to 114 atoms): 300 to 638 s each on 16 vCPUs (AMD EPYC, Intel Xeon).", "a step, with no result, 3 runs: 35 to 5,634 s each on 16 vCPUs (AMD EPYC, Intel Xeon).", "r²SCAN+rVV10 elastic constants in VASP, 4 runs (113 to 114 atoms): 606 to 1,197 s each on 16 vCPUs (AMD EPYC, Intel Xeon).", "HSE06 levels in VASP, 3 runs (113 atoms): 100 to 206 s each on 16 vCPUs (AMD EPYC).", "r²SCAN optical spectrum in VASP, 3 runs (113 atoms): 479 to 588 s each on 16 vCPUs (AMD EPYC)."]}